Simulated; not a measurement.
{"formula": "Ag2AuGe", "space_group": "F-43m", "property": "plasma frequency and Fermi velocity", "method": {"name": "r²SCAN", "program": "The DFT code and BoltzTraP2 26.3.1", "known_error": "In our tests on 28 metals, its plasma frequencies missed the measured ones by 13% in the median and were mostly too high, most of all in the magnets Fe and FeSn, at 1.7 and 2.6 times the measured."}, "notes": ["BoltzTraP2 interpolated the bands from 104 irreducible k-points. The sums over the Fermi surface are at 300 K, without spin–orbit coupling. The plasma frequency is Drude's, unscreened. All electrons are taken to have one mean free path λ, which isn't calculated. Correlations that make electrons heavier are left out."], "structure": {"cell": {"a": 6.558}, "sites": [["Ag", "4a", 0, 0, 0], ["Ag", "4c", 0.25, 0.25, 0.25], ["Au", "4b", 0.5, 0.5, 0.5], ["Ge", "4d", 0.75, 0.75, 0.75]], "relaxed_in": "r²SCAN", "starting_structure": "a calculated one from the Open Quantum Materials Database"}, "values": {"plasma_frequency_eV": 5.75, "rms_fermi_velocity_1e5_m_per_s": 10.8, "resistivity_times_mean_free_path_1e-16_ohm_m2": 16.3}, "ground_state": {"method": "r²SCAN", "program": "dft", "energy_above_hull_meV_per_atom": 152, "magnetic_order": "none"}, "notes_on_the_results": {"notes": ["On their own k-mesh, these sums have 0.19 states per eV and atom at the Fermi level."]}, "run_times": {"this_property": ["r²SCAN single point with band energies, 3 runs (4 atoms, 9×9×9 k-mesh): from 7 s (bands at 45 k-points) to 10 s (bands at 320 k-points) on 4 vCPUs (AMD EPYC), summing to 25 s.", "BoltzTraP2, band interpolation and Boltzmann transport, 2 runs (4 atoms, 2 bands): 5 s (45 irreducible k-points) and 6 s (104 irreducible k-points) on 4 vCPUs (Intel Xeon).", "Together these used 2.4 vCPU-minutes."]}}